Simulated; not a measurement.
{"formula": "Sr2InOsO6", "space_group": "P2_1/c", "property": "Mössbauer parameters", "of": {"nucleus": "189Os"}, "method": {"name": "r²SCAN", "program": "dft", "known_error": "These runs use the DFT code's usual PAW data, as the ground state did."}, "notes": ["The parameters are for atoms at rest. Velocities are for the γ ray of 36.2 keV. The coupling is eQVzz, for the ground level's tabulated quadrupole moment Q of +860 mb (Stone, IAEA, INDC(NDS)-0833, 2021).", "The hyperfine field rests on the calculated magnetic order, leaves out its orbital and dipolar parts, which can be as large, and isn't given as a value. It has hardly been tested at this nucleus, and may be several times off.", "The isomer shift is against a source of ¹⁸⁹Ir, from the density at the nucleus by a straight line that is fitted to the measured shifts of 5 sites. So few sites, none of them in an alloy, make the known error itself unsure, and three of them are complex ions, which we calculated in salts of our own choice. We haven't compared this nucleus's calculated couplings with measured ones.", "Spin–orbit coupling is left out, which can move the gradients at and beside In and Os. In our tests it moved some heavy elements' by next to nothing, and Bi's in Bi₂Se₃ by over half.", "The gradients are those of the magnetic state, whose order, uneven filling of the orbitals or slight distortion can give a site a gradient or an asymmetry that the structure's symmetry forbids.", "The gradient at Os depends on how its open d shell is filled, which spin–orbit coupling, left out here, can change. In our tests on four salts of Fe with nearly degenerate d orbitals, the splittings were mostly 1.6 to 3 times too large.", "A range runs over a site's atoms, which the magnetic state makes differ.", "The remaining notes are on the crystal's structure and ground state.", "With spin–orbit coupling a gap in r²SCAN is usually too narrow, so it needn't be nearer the real one than the gap without.", "The magnetic orders were compared without spin–orbit coupling, which is strong on Os, and can change which is lowest.", "r²SCAN can choose the wrong magnetic order, or give one to a crystal that really has none."], "caution": "The crystal's structure or ground state is in some doubt; see the notes after the results.", "values": {"sites": {"Os": {"isomer_shift_mm_per_s": 0.02, "quadrupole_coupling_mm_per_s": {"from": 0.65, "to": 0.75}, "Vzz_1e21_V_per_m2": {"from": 0.91, "to": 1.05}, "asymmetry": {"from": 0.66, "to": 0.69}, "contact_hyperfine_field_T": null}}}, "structure": {"cell": {"a": 5.701, "b": 5.718, "c": 9.858, "beta": 125.16}, "sites": [["Sr", "4e", 0.2566, 0.0318, 0.7502], ["In", "2a", 0, 0, 0], ["Os", "2d", 0.5, 0, 0.5], ["O", "4e", 0.1914, 0.0145, 0.2614], ["O", "4e", 0.263, 0.7049, 0.0361], ["O", "4e", 0.3348, 0.226, 0.0376]], "relaxed_in": "r²SCAN", "starting_structure": "a calculated one from the Materials Project"}, "ground_state": {"method": "r²SCAN", "program": "dft", "energy_above_hull_meV_per_atom": 0, "magnetic_order": "antiferromagnetic"}, "notes_on_the_results": {"notes": ["At Os the calculation gives a contact hyperfine field of size 107.7 T.", "By Löwdin's projections in the DFT code, Os's d orbitals hold 5.70 electrons, and dxy + dx²−y² − (dxz + dyz)/2 − dz² is 0.00, with z along the axis of Vzz. These counts move charge from anions to cations, so they compare only between sites with like neighbours, and to about 0.03 electron. A positive imbalance makes Vzz more positive, but uneven p orbitals, which aren't counted, often outweigh it.", "The remaining notes are on the crystal's structure and ground state.", "Learned potentials relaxed some other structures of this formula and put them higher, and DFT didn't calculate them, so one may still be lower.", "The ground state's band edges weren't searched for again with spin–orbit coupling, so its gap with that may be too wide.", "Without a U, the gap in r²SCAN of a compound with moments on an open d shell can be several times too narrow."]}, "run_times": {"this_property": ["r²SCAN single point with electric field gradients (40 atoms, 96 k-points, spin-polarised): 2.1 min on 16 vCPUs (Intel Xeon).", "r²SCAN single point (40 atoms, 96 k-points, spin-polarised): 2.5 min on 16 vCPUs (AMD EPYC).", "Together these used 73 vCPU-minutes."]}}